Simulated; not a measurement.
{"formula": "MgTi6S12", "space_group": "C2/m", "property": "optical response and colour of a metal", "method": {"name": "r²SCAN", "program": "dft", "known_error": "In our tests on 21 metals, its reflectance near 633 nm missed the measured one by 4 percentage points in the median, but by 19 to 28 in copper, TiN and AuAl₂, and in an earlier test by 38 in VN."}, "notes": ["The spectrum is that of independent particles, without local fields or spin–orbit coupling. The free electrons' damping isn't calculated, but taken as 0.1 eV. The transitions between bands are smeared by 0.1 eV, and their lifetimes, which would smooth peaks and dips, are left out.", "A reflectance is a flat surface's at normal incidence, and the colour is that of its mirror reflection in daylight. They and ε are means over polarisations. The film is free-standing and has that mean ε, and the sunlight is AM1.5G. The sphere is far smaller than the wavelength, and a value for a range is a mean over photon energy. The dip is the lowest clear local minimum from 390 to 750 nm, and its place is only rough.", "The lowest plasmon is taken as the first energy at which ε₁ rises through zero with an ε₂ under 2, or under 5 if that zero is sharp. The strongest peak of energy loss can lie far higher."], "values": {"unscreened_plasma_energy_of_free_electrons_eV": 2.32, "least_unscreened_plasma_energy_over_polarisations_eV": 0.89, "polarisation_of_plasmon_and_onset": "in the direction in which the crystal conducts best", "lowest_plasmon_eV": 0.77, "interband_onset_eV": null, "width_of_clear_window_above_plasmon_eV": 0.08, "reflectance_percent": {"450 nm": 24, "550 nm": 36, "633 nm": 38, "650 nm": 37}, "permittivity_at_633_nm": {"ε1": 6.8, "ε2": 11}, "dip_in_reflectance": {"wavelength_nm": 410, "reflectance_percent": 22}, "interband_ε2": {"0.5 eV": 1.6, "0.75 eV": 0.46, "1 eV": 5.1, "1.25 eV": 6.8, "1.5 eV": 7.2, "2 eV": 11, "3 eV": 4.0, "5 eV": 9.1}, "colour_CIELAB": {"L*": 66, "a*": -1, "b*": 15, "C*": 15}, "sunlight_absorbed_by_an_opaque_piece_percent": 67, "daylight_through_a_10_nm_film_percent": 46, "width_of_hyperbolic_range_eV": 0.35, "absorption_of_a_small_sphere_in_water_um2_per_um3": {"400 to 700 nm": 15, "700 to 1350 nm": 4.2}, "mean_interband_ε2_from_800_to_2500_nm": 4.2}, "structure": {"cell": {"a": 13.543, "b": 10.262, "c": 5.936, "beta": 115.66}, "sites": [["Mg", "2a", 0, 0, 0], ["Ti", "4i", 0.2623, 0, 0.2565], ["Ti", "8j", 0.2476, 0.3336, 0.2562], ["S", "4i", 0.1351, 0, 0.4646], ["S", "4i", 0.3687, 0, 0.0264], ["S", "8j", 0.1309, 0.3307, 0.4663], ["S", "8j", 0.1359, 0.1651, 0.9693]], "relaxed_in": "r²SCAN", "starting_structure": "a guess, made by putting other elements into another crystal's structure, and relaxing or resizing it with learned potentials"}, "ground_state": {"method": "r²SCAN", "program": "dft", "energy_above_hull_meV_per_atom": 1, "magnetic_order": "none"}, "notes_on_the_results": {"notes": ["The free electrons' plasma energy is 2.32 eV (2.9 along b, 2.7 along c and 0.9 perpendicular to the bc plane). The plasmon is given for light polarised in the direction in which the crystal conducts best. With the transitions between bands, the lowest plasmon lies at 0.77 eV, where that polarisation's ε₁ rises through zero and ε₂, with the free electrons' part, is 2.3. With such a loss a zero counts only if its width is under a fifth of its energy, and this one's width is 0.07 eV, which depends on the assumed damping.", "Up to 8 eV, the mean ε₂ of the transitions between bands has local peaks of 11 at 2.0 eV and 11 at 4.4 eV. For light polarised in the direction in which the crystal conducts best, the ε₂ of the transitions between bands is already over 1 at 0.3 eV, the lowest energy that is looked at, so no onset is given. But it falls under 1 higher up. Counting only energies below 5 eV, it stays there longest from 0.62 eV, and that stretch ends at 0.85 eV. It stays under 1 from the plasmon up to 0.85 eV, which is a clear window of 0.08 eV, less than the transitions are smeared by.", "At 633 nm, by axis, ε is 5.0 + 13i along b, 6.3 + 14i along c and 9.3 + 4.6i perpendicular to the bc plane. Depending on the polarisation, the reflectance runs from 29 to 43%, a contrast of 14 points.", "Between 0.5 and 5 eV, a small sphere of it in water absorbs with its most prominent peak at 0.71 eV, where its cross-section for each volume is 17 μm² per μm³ and ε is −3.9 + 2.9i for the polarisation that absorbs most. By 5 eV that cross-section has risen further, to 46. The sphere's plasmon needs ε₁ near −3.5 and a small ε₂.", "From 0.37 eV to 0.72 eV the crystal is hyperbolic: ε₁ is negative for one polarisation and positive for another, and in both larger in size than ε₂. The loss matters least at 0.48 eV, where ε is −29 + 9.3i along b and 4.7 + 0.99i perpendicular to the bc plane. Its lower end is set by the positive ε₁, and just beyond it ε is 1.9 + 2.1i perpendicular to the bc plane. Its upper end is set by the negative ε₁, and just beyond it ε is −2.6 + 2.7i along b.", "The remaining notes are on the crystal's structure and ground state.", "The ground state's Fermi level lies about 0.4 eV above a gap of about 0.4 eV, with 2 electrons between them for every 19 atoms."]}, "run_times": {"this_property": ["r²SCAN single point with independent-particle optics (19 atoms, 180 k-points, 90-point k-mesh for the optics, 216 bands, k·p interpolation between the k-points): 76 s on 16 vCPUs (AMD EPYC)."]}}